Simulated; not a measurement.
{"formula": "C7H13BCl3NTi", "space_group": "P2_1", "property": "effective masses", "method": {"name": "r²SCAN+rVV10 without spin–orbit coupling or phonons, as the bare bands' conductivity masses, averaged over each edge's carriers at 300 K", "program": "The DFT code and BoltzTraP2 26.3.1"}, "notes": ["A carrier's mass is the harmonic mean over directions.", "The distance to the next band is the least at one k-point, among the states within 0.1 eV of the edge.", "A density-of-states mass gives the effective density of states at 300 K, and can lie under the conductivity mass where a band isn't parabolic.", "Values are capped at 50 mₑ. A heavier mass is only rough, and the interpolation's noise can make it far too light.", "Coordinates of k are in the reciprocal axes of the conventional cell.", "The remaining notes are on the crystal's structure and ground state.", "In a crystal of molecules, the gap in r²SCAN+rVV10 was typically 35 to 45% narrower than by G₀W₀ in our tests."], "caution": "The crystal's structure or ground state is in some doubt; see the notes after the results.", "values": {"electron_mass_mₑ": "over 50", "electron_masses_by_direction_mₑ": {"normal to the ab plane": "over 50", "along b": "over 50", "along a": "over 50"}, "electron_density_of_states_mass_mₑ": 22, "effective_density_of_conduction_states_at_300_K_per_cm3": 2.7e+21, "conduction_bottom_at": "Γ", "distance_to_the_next_conduction_band_eV": 0.0, "hole_mass_mₑ": 9.4, "hole_masses_by_direction_mₑ": {"at 8° from a": 4.1, "at 8° from the normal to the ab plane": 19, "along b": 43}, "hole_density_of_states_mass_mₑ": 11, "effective_density_of_valence_states_at_300_K_per_cm3": 8.6e+20, "valence_top_at": "zone-boundary point k = (0.5, 0, 0)", "distance_to_the_next_valence_band_eV": 0.0}, "structure": {"cell": {"a": 6.549, "b": 12.333, "c": 7.514, "beta": 105.86}, "sites": [["N", "2a", 0.2106, 0.0025, 0.4648], ["H", "2a", -0.0047, -0.0009, 0.1996], ["H", "2a", 0.0762, 0.1304, 0.2877], ["H", "2a", 0.1334, 0.8357, 0.3829], ["H", "2a", 0.2542, 0.0467, 0.2098], ["H", "2a", 0.2847, 0.2304, 0.5421], ["H", "2a", 0.2711, 0.6945, 0.6633], ["H", "2a", 0.3335, 0.4455, 0], ["H", "2a", 0.3531, 0.7484, 0.8906], ["H", "2a", 0.4206, 0.2136, 0.7774], ["H", "2a", 0.4627, 0.2353, 0.2411], ["H", "2a", 0.4468, 0.6911, 0.3933], ["H", "2a", 0.4284, 0.9173, 0.0549], ["H", "2a", 0.5005, 0.0532, 0.0258], ["Ti", "2a", 0.015, 0.968, 0.6674], ["B", "2a", 0.3436, 0.0575, 0.6298], ["C", "2a", 0.1282, 0.0472, 0.2795], ["C", "2a", 0.2076, 0.8906, 0.4942], ["C", "2a", 0.3264, 0.8665, 0.6753], ["C", "2a", 0.4013, 0.1802, 0.6391], ["C", "2a", 0.3721, 0.7549, 0.7512], ["C", "2a", 0.3921, 0.9656, 0.7712], ["C", "2a", 0.4992, 0.4707, 0.0269], ["Cl", "2a", 0.0073, 0.6278, 0.1933], ["Cl", "2a", 0.0421, 0.343, 0.1362], ["Cl", "2a", 0.2796, 0.4663, 0.5698]], "relaxed_in": "r²SCAN+rVV10", "starting_structure": "a measured one from the Crystallography Open Database"}, "ground_state": {"method": "r²SCAN+rVV10", "program": "dft", "energy_above_hull_meV_per_atom": 126, "magnetic_order": "none"}, "notes_on_the_results": {"notes": ["Electrons, whose edge lies at Γ: 77 mₑ normal to the ab plane, 86 along b and 150 along a, with a harmonic mean of 95. Their density-of-states mass, with all bands and valleys, is 22.4 mₑ. At the edge's own wavevector, the next band lies 0.02 eV higher. Among the states within 0.1 eV of the edge, that vertical distance falls to zero.", "The remaining notes are on the crystal's structure and ground state.", "The crystal's relaxation moved far from the starting structure.", "Its volume ends 6% smaller than in the measured structure from which it began. The calculation leaves out thermal and zero-point expansion."], "on_the_method": {"known_error": "We have no test on crystals of molecules or on bands as narrow as its electrons' and holes', whose masses depend strongly on the functional, and whose real carriers often hop as small polarons."}}, "run_times": {"this_property": ["r²SCAN+rVV10 single point with band energies, 5 runs (52 atoms, 20 k-points): from 12 s (bands at 1 k-point) to 1.7 min (bands at 320 k-points) on 16 vCPUs (AMD EPYC), summing to 4.6 min.", "BoltzTraP2, band interpolation and Boltzmann transport (52 atoms, 8 bands, 200 irreducible k-points): 4 s on 4 vCPUs (AMD EPYC).", "Together these used 74 vCPU-minutes."]}}